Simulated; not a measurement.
{"formula": "KEuVO4", "space_group": "Cmcm", "property": "relaxed structure and formation energy", "method": {"name": "r²SCAN", "program": "dft", "known_error": "On oxides and halides in our tests, it missed measured formation enthalpies by 0.07 eV per atom and volumes by 1% on average. Its competing phases and elements may have used any of our builds. Put on one zero, their energies agreed within 0.13 meV per atom in nine of ten, but about one magnetic run in fifty ended in another state."}, "notes": ["A learned potential took the relaxation's first steps, and DFT finished it. No distortion of lower symmetry was looked for, except any that an order of spins or orbitals brings, so the crystal may be unstable against one.", "The hull is built from a list of measured and predicted phases of these elements, in the same method. Most of those were relaxed by a learned potential and then loosely by DFT, which in a few left the potential's cell as it was.", "In our tests the cohesive energies of 22 transition metals missed by 0.4 eV per atom on average, and a compound carries its elements' errors in proportion.", "A label such as O1 counts that element's sites, in the structure's order.", "The formation energy is relative to bcc K, distorted bcc Eu (antiferromagnetic in r²SCAN), bcc V and O₂ molecules.", "r²SCAN can make the volume of a compound of divalent Eu 5% too small.", "r²SCAN can choose the wrong magnetic order, or give one to a crystal that really has none."], "structure": {"cell": {"a": 5.922, "b": 9.813, "c": 7.727}, "sites": [["K", "4c", 0, 0.3145, 0.25], ["Eu", "4a", 0, 0, 0], ["V", "4c", 0, 0.6565, 0.25], ["O", "8f", 0, 0.2389, 0.5747], ["O", "8g", 0.2417, 0.5524, 0.25]], "relaxed_in": "r²SCAN", "before_relaxation": {"source": "a calculated one from the Open Quantum Materials Database", "space_group": "Cmcm", "cell": {"a": 5.825, "b": 9.636, "c": 7.641}, "sites": [["K", "4c", 0, 0.3104, 0.25], ["Eu", "4a", 0, 0, 0], ["V", "4c", 0, 0.652, 0.25], ["O", "8f", 0, 0.241, 0.572], ["O", "8g", 0.2463, 0.5463, 0.25]]}}, "values": {"formation_energy_eV_per_atom": -2.832, "energy_above_hull_meV_per_atom": 42, "cohesive_energy_eV_per_atom": 5.56, "band_gap_eV": 0.05, "gap_is_direct": false, "least_direct_gap_eV": 0.12, "density_g_per_cm3": 4.53, "volume_Å3_per_atom": 16.04, "magnetic_order": "ferromagnetic", "kind_of_order_is_decided_in_this_method": true, "net_moment_μB_per_formula_unit": 7.0, "dimensions_of_bonding": 3, "is_polar": false, "nearest_neighbours_Å": {"V–O": 1.7, "Eu–O": 2.41, "K–O": 2.62}, "neighbours": {"K": "10 O at 2.62 to 3.30 Å", "Eu": "6 O (2 at 2.41 and 4 at 2.52 Å) [EuO₆ octahedron, angles 75 to 105°]", "V": "4 O (2 at 1.70 and 2 at 1.76 Å) [VO₄ tetrahedron]", "O1": "1 V at 1.70 Å, 1 Eu at 2.41 Å and 3 K (1 at 2.62 and 2 at 3.30 Å)", "O2": "1 V at 1.76 Å, 2 Eu at 2.52 Å and 2 K at 2.74 and 2.99 Å"}, "shortest_distances_of_other_pairs_Å": {"K–V": 3.34, "K–Eu": 3.64, "Eu–V": 3.85, "Eu–Eu": 3.86}, "lowest_mixture_of_other_formulas": [{"formula": "Eu2VO5", "space_group": "C2/c", "share_of_atoms": 0.381, "formation_energy_eV_per_atom": -3.15, "structure_is_by_analogy": true}, {"formula": "K3VO4", "space_group": "Pnma", "share_of_atoms": 0.381, "formation_energy_eV_per_atom": -2.372, "structure_is_by_analogy": true}, {"formula": "EuVO3", "space_group": "Pnma", "share_of_atoms": 0.238, "formation_energy_eV_per_atom": -3.09, "structure_is_from": "the Materials Project"}], "energy_above_that_mixture_meV_per_atom": 8}, "notes_on_the_results": {"notes": ["Through its 6 O, Eu shares edges with 2 Eu, and corners with 6 V. Through its 4 O, V shares corners with 6 Eu. That count leaves out K.", "The crystal lies 42 meV per atom above another structure of this formula, one built by analogy with a form of KSrVO₄, in space group P2_12_12_1. That structure has a formation energy of −2.874 eV per atom and 14.9 Å³ per atom, and is listed with 28 atoms in its primitive cell. On its own mesh of k-points, that structure's gap is 0.5 eV in r²SCAN (a full calculation may find another magnetic order, and a gap that differs by about 1 eV).", "The band gap is indirect, from the zone-boundary point k = (0.5, 0.5, 0) to Γ. Both edges of the gap belong to the majority spin. The least direct gap within one spin lies at Γ. r²SCAN puts europium's filled 4f states too high, so the real gap may be much wider than r²SCAN's. Here k is in the reciprocal axes of the conventional cell."]}, "run_times": {"relaxation_and_ground_state": ["The learned potential PET-OMat, first guess at the structure, which DFT may not use (14 atoms): 8 s on 4 vCPUs (Intel Xeon).", "r²SCAN single point, 4 runs (14 atoms, spin-polarised): from 18 s to 36 s (both of those: 144 k-points, light settings) on 4 vCPUs (Intel Xeon), summing to 94 s.", "r²SCAN single point, 15 runs (spin-polarised): from 7 s (14 atoms, 144 k-points, light settings) to 78 s (28 atoms, 240 k-points) on 16 vCPUs, summing to 7.7 min.", "r²SCAN relaxation, 2 runs (spin-polarised): 18 s (14 atoms, 180 k-points, 6 steps) and 27 s (28 atoms, 42 k-points, 5 steps) on 16 vCPUs (AMD EPYC).", "r²SCAN single point with band energies, 2 runs (14 atoms, 480 k-points, spin-polarised): 15 s (bands at 14 k-points) and 88 s (bands at 188 k-points) on 16 vCPUs.", "Together these used 2.8 vCPU-hours."]}}